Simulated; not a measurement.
{"formula": "Sc3Au2Zn", "space_group": "P4/mmm", "property": "relaxed structure and formation energy", "method": {"name": "r²SCAN", "program": "our DFT code", "known_error": "On alloys and other crystals with few anions or none in our tests, it missed measured formation enthalpies by 0.05 eV per atom and volumes by 1.5% on average. Its competing phases and elements may have used any of our builds. Put on one zero, their energies agreed within 0.13 meV per atom in nine of ten, but about one magnetic run in fifty ended in another state."}, "notes": ["A learned potential took the relaxation's first steps, and DFT finished it. No distortion of lower symmetry was looked for, except any that an order of spins or orbitals brings, so the crystal may be unstable against one.", "The values with spin–orbit coupling rest on a further run, with no atom moved. All the others leave it out. In our tests on six compounds, our DFT code and VASP differed by 0.01 eV per atom on average in the coupling's effect on the formation energy.", "The hull is built from a list of measured and predicted phases of these elements, in the same method. Most of those were relaxed by a learned potential and then loosely by DFT, which in a few left the potential's cell as it was.", "In our tests the cohesive energies of 22 transition metals missed by 0.4 eV per atom on average, and a compound carries its elements' errors in proportion.", "The states at the Fermi level are averaged over about 0.1 eV.", "A label such as Sc1 counts that element's sites, in the structure's order.", "The formation energy is relative to hcp Sc (ferromagnetic in r²SCAN, unlike the real metal; the moments lower that metal by about 40 meV per Sc atom), fcc Au and hcp Zn."], "structure": {"cell": {"a": 3.377, "c": 10.03}, "sites": [["Sc", "1a", 0, 0, 0], ["Sc", "2g", 0, 0, 0.3365], ["Au", "2h", 0.5, 0.5, 0.1735], ["Zn", "1d", 0.5, 0.5, 0.5]], "relaxed_in": "r²SCAN", "before_relaxation": {"source": "a calculated one from the Open Quantum Materials Database", "space_group": "P4/mmm", "cell": {"a": 3.397, "c": 10.071}, "sites": [["Sc", "1a", 0, 0, 0], ["Sc", "2g", 0, 0, 0.3374], ["Au", "2h", 0.5, 0.5, 0.1721], ["Zn", "1d", 0.5, 0.5, 0.5]]}}, "values": {"formation_energy_eV_per_atom": -0.711, "energy_above_hull_meV_per_atom": 9, "cohesive_energy_eV_per_atom": 4.11, "band_gap_eV": 0.0, "states_at_fermi_level_per_eV_per_atom": 0.62, "unenhanced_sommerfeld_coefficient_mJ_per_K2_per_mol_of_atoms": 1.46, "density_g_per_cm3": 8.62, "volume_Å3_per_atom": 19.07, "magnetic_order": "none", "formation_energy_with_spin_orbit_eV_per_atom": -0.734, "band_gap_with_spin_orbit_eV": 0.0, "states_at_fermi_level_with_spin_orbit_per_eV_per_atom": 0.63, "dimensions_of_bonding": 3, "is_polar": false, "nearest_neighbours_Å": {"Sc–Au": 2.89, "Sc–Zn": 2.9}, "neighbours": {"Sc1": "8 Au at 2.95 Å and 6 Sc at 3.38 Å", "Sc2": "4 Au at 2.89 Å, 4 Zn at 2.90 Å and 6 Sc (1 at 3.28 and 5 at 3.38 Å)", "Au": "8 Sc (4 at 2.89 and 4 at 2.95 Å), 1 Zn at 3.28 Å and 4 Au at 3.38 Å", "Zn": "8 Sc at 2.90 Å and 2 Au at 3.28 Å"}, "shortest_distances_of_other_pairs_Å": {"Zn–Zn": 3.38}, "lowest_mixture_of_other_formulas": [{"formula": "Sc6Au5Zn", "space_group": "Cmmm", "share_of_atoms": 0.5, "formation_energy_eV_per_atom": -0.791, "structure_is_from": "Alexandria"}, {"formula": "Sc2AuZn", "space_group": "P4/mmm", "share_of_atoms": 0.5, "formation_energy_eV_per_atom": -0.651, "structure_is_from": "OQMD"}], "energy_above_that_mixture_meV_per_atom": 9}, "notes_on_the_results": {"notes": ["Another structure of this formula, one from Alexandria in space group P-3m1, lies 4 meV per atom below the crystal, which counts as a tie, and has nearly the same volume.", "The relaxed crystal is itself among the listed phases, one from OQMD.", "No lower state came from starting with parallel or opposed spins."]}, "run_times": {"relaxation_and_ground_state": ["The learned potential PET-MAD, first guess at the structure, which DFT may not use (6 atoms): 15 s on 4 vCPUs (AMD EPYC).", "Our DFT code, r²SCAN single point, 12 runs: from 8 s (6 atoms, 288 k-points, light settings) to 25 s (12 atoms, 144 k-points, spin-polarised, light settings) on 4 vCPUs (AMD EPYC), summing to 3.1 min.", "Our DFT code, r²SCAN relaxation (6 atoms, 324 k-points, 4 steps): 17 s on 4 vCPUs (AMD EPYC).", "Our DFT code, r²SCAN relaxation (6 atoms, 768 k-points, 5 steps): 9 s on 16 vCPUs (AMD EPYC).", "Our DFT code, r²SCAN single point with band energies (6 atoms, 384 k-points, bands at 196 k-points): 15 s on 4 vCPUs (AMD EPYC).", "Our DFT code, r²SCAN single point with density of states (6 atoms, 144 k-points, 1,152-point k-mesh for the density of states): 16 s on 4 vCPUs (AMD EPYC).", "Our DFT code, r²SCAN+SOC single point with density of states (6 atoms, 144 k-points, 1,152-point k-mesh for the density of states): 13 s on 16 vCPUs (AMD EPYC).", "Together these used 23 vCPU-minutes."]}}